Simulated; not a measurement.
{"formula": "Ca(OH)2", "space_group": "P-3m1", "property": "the elastic constants, and the bulk, shear and Young's moduli", "method": {"name": "small strains, starting from the crystal as relaxed in revTPSS", "program": "VASP 6.6.1", "run_in": "revTPSS", "as_run": ["VASP strained the relaxed crystal, in revTPSS."], "by_quantity": ["bulk modulus: revTPSS, Hill's mean"], "in_general": "The cell is strained slightly along each independent direction, its atoms are relaxed, and the elastic constants are read from the stresses, in the ground state's own method and magnetic order. The moduli are Hill's means for a dense polycrystal at 0 K. They say how a perfect crystal gives at first, and nothing of when it yields or breaks. Our DFT code, VASP or ABINIT gives the forces and stresses, and our own scripts fit the constants to them. Outside our DFT code they also relax the atoms, and they correct VASP's stress for its cutoff."}, "notes": ["VASP strained the relaxed crystal, in revTPSS."], "caution": "Some of these results are doubtful; see the notes after them.", "values": {"bulk_modulus_in_GPa": 29, "shear_modulus_in_GPa": 19, "Young's_modulus_in_GPa": 47}, "structure": {"cell": {"a": 3.604, "c": 4.903}, "sites": [["Ca", "1a", 0, 0, 0], ["O", "2d", "1/3", "2/3", 0.2323], ["H", "2d", "1/3", "2/3", 0.4301]], "relaxed_in": "revTPSS", "starting_structure": "a measured one from the Crystallography Open Database"}, "notes_on_the_results": {"notes": ["Elastic constants in GPa (atoms relaxed under strains of about 1%, x along a and y in the plane of a and b): C₁₁ = 99.2, C₁₂ = 30.8, C₁₃ = 5.7, C₃₃ = 30.7, C₄₄ = 9.1, C₁₄ = 0.3.", "A polycrystal, by Hill's mean: bulk modulus 29.1 GPa, shear modulus 19.0 GPa, Young's modulus 46.8 GPa, Poisson's ratio 0.23. The crystal is so anisotropic that the mean is only a rough guide, since Reuss's and Voigt's bounds put the bulk modulus between 23.3 and 34.8 GPa and the shear modulus between 15.1 and 22.9 GPa."]}, "run_times": {"this_calculation": ["The learned potential PET-OMat, finite-difference Hessian to precondition DFT's relaxation, 5 runs (5 atoms): 13 to 21 s each on 4 vCPUs (AMD EPYC), summing to 86 s.", "VASP, revTPSS relaxation in a fixed cell for the elastic constants, 5 runs (5 atoms, 384 k-points): from 39 s (1 step) to 2.6 min (4 steps) on 4 vCPUs (AMD EPYC), summing to 8.6 min.", "Together these used 40 vCPU-minutes."]}}